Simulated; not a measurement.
{"formula": "CaLa2CrO6", "space_group": "P-1", "property": "phonon spectrum", "method": {"name": "harmonic phonons by finite displacements in r²SCAN+U", "program": "Our DFT code for the forces and phonopy 4.13 for the interpolation, with our own scripts for the force constants and sums", "known_error": "In our tests of r²SCAN, 11 of 136 crystals with a measured structure had an imaginary mode, and in 7 crystals whose lowest mode was at 20i to 73i cm⁻¹, VASP's lay within 9 cm⁻¹ of it."}, "notes": ["The force constants are from frozen waves at 8 distinct wavevectors, on a superlattice that is at least 11 Å across.", "The LO–TO splitting is from Born charges and ε∞ found by perturbation theory in our DFT code with PBEsol+U, on the crystal as relaxed in PBEsol+U, with a U of 2.8 eV on Cr, so the longitudinal modes and the highest frequency are less sure than the rest.", "The zone's boundary is listed only where a wave doubles the cell.", "The dispersion's lines are in the reciprocal axes of the conventional cell, and run from Γ up to the wave that doubles the primitive cell. A point with * is interpolated, which is least sure for the lowest branches, and can make a real mode imaginary. At ζ = 0 the longitudinal modes have their shift for that direction.", "A negative frequency is an imaginary one.", "Wavevectors q are in the reciprocal axes of the conventional cell.", "The remaining notes are on the crystal's structure and ground state.", "r²SCAN+U can choose the wrong magnetic order, or give one to a crystal that really has none.", "With a U, an order of the d orbitals can distort a crystal far more than it really does."], "caution": "Some of these results are doubtful; see the notes after them.", "structure": {"cell": {"a": 5.549, "b": 5.674, "c": 5.761, "alpha": 91.7, "beta": 118.74, "gamma": 118.54}, "sites": [["Ca", "1a", 0, 0, 0], ["La", "2i", 0.4906, 0.2494, 0.7283], ["Cr", "1g", 0, 0.5, 0.5], ["O", "2i", 0.1161, 0.808, 0.3412], ["O", "2i", 0.1283, 0.3397, 0.3283], ["O", "2i", 0.4467, 0.7196, 0.828]], "relaxed_in": "r²SCAN+U (U = 1 eV on Cr)", "starting_structure": "a calculated one from the Alexandria database"}, "values": {"has_imaginary_modes": true, "most_imaginary_frequency_cm-1": -71, "most_imaginary_at": "q = (1/2, 0, 0)", "highest_frequency_cm-1": 700, "optical_frequencies_at_gamma_cm-1": [87, 96, 107, 138, 164, 164, 176, 190, 222, 243, 278, 298, 319, 323, 341, 380, 389, 401, 408, 423, 443, 482, 484, 511, 534, 557, 694], "frequencies_at_zone_boundary_cm-1": {"q = (1/2, 0, 0)": [-71, 64, 75, 99, 119, 129, 148, 156, 162, 178, 184, 235, 272, 292, 311, 318, 329, 342, 354, 391, 421, 445, 459, 499, 509, 513, 535, 577, 583, 694], "q = (1/2, 0, 1/2)": [-11, 82, 84, 107, 110, 115, 121, 147, 186, 217, 227, 254, 254, 274, 284, 300, 321, 324, 374, 389, 408, 409, 479, 489, 501, 516, 518, 538, 661, 698], "q = (1/2, 1/2, 0)": [48, 78, 83, 84, 114, 126, 158, 187, 211, 213, 216, 253, 276, 285, 296, 310, 315, 351, 376, 386, 395, 430, 457, 474, 477, 492, 522, 550, 664, 691], "q = (0, 1/2, 0)": [50, 60, 88, 93, 122, 124, 141, 160, 194, 195, 216, 253, 273, 274, 296, 306, 312, 340, 346, 393, 413, 426, 469, 473, 484, 491, 531, 559, 652, 691], "q = (0, 0, 1/2)": [56, 70, 86, 86, 93, 95, 144, 150, 178, 190, 228, 248, 249, 273, 285, 291, 310, 336, 367, 382, 390, 409, 476, 486, 512, 528, 534, 537, 652, 699], "q = (0, 1/2, 1/2)": [68, 78, 84, 88, 96, 146, 150, 162, 167, 205, 220, 239, 241, 285, 289, 295, 310, 332, 338, 382, 411, 416, 474, 477, 496, 508, 537, 566, 606, 690], "q = (1/2, 1/2, 1/2)": [76, 80, 85, 97, 101, 139, 151, 156, 165, 206, 237, 255, 270, 280, 282, 296, 328, 341, 362, 382, 402, 433, 464, 478, 503, 514, 522, 582, 611, 689]}, "dispersion_cm-1": {"(ζ, 0, 0)": {"ζ = 0": [0, 0, 0, 87, 103, 107, 138, 164, 167, 190, 199, 223, 270, 290, 306, 319, 326, 380, 382, 398, 401, 423, 443, 448, 482, 511, 534, 553, 622, 694], "ζ = 1/4*": [-57, 57, 84, 100, 104, 109, 138, 150, 173, 176, 216, 237, 246, 296, 304, 311, 319, 353, 371, 392, 424, 431, 459, 475, 491, 510, 535, 554, 615, 697], "ζ = 1/2": [-71, 64, 75, 99, 119, 129, 148, 156, 162, 178, 184, 235, 272, 292, 311, 318, 329, 342, 354, 391, 421, 445, 459, 499, 509, 513, 535, 577, 583, 694]}, "(0, ζ, 0)": {"ζ = 0": [0, 0, 0, 87, 107, 122, 138, 164, 167, 190, 192, 223, 247, 281, 310, 319, 329, 377, 380, 397, 401, 420, 443, 445, 482, 490, 534, 550, 636, 694], "ζ = 1/4*": [47, 53, 74, 106, 111, 125, 143, 159, 167, 182, 195, 236, 266, 282, 298, 314, 318, 363, 365, 390, 405, 436, 453, 460, 485, 486, 532, 555, 643, 694], "ζ = 1/2": [50, 60, 88, 93, 122, 124, 141, 160, 194, 195, 216, 253, 273, 274, 296, 306, 312, 340, 346, 393, 413, 426, 469, 473, 484, 491, 531, 559, 652, 691]}, "(0, 0, ζ)": {"ζ = 0": [0, 0, 0, 87, 96, 107, 138, 164, 164, 190, 201, 228, 260, 278, 298, 319, 333, 380, 382, 401, 403, 408, 443, 470, 482, 507, 532, 534, 651, 694], "ζ = 1/4*": [37, 52, 85, 88, 103, 117, 125, 153, 171, 177, 203, 226, 266, 279, 293, 299, 331, 359, 370, 384, 395, 409, 470, 482, 498, 510, 535, 538, 652, 698], "ζ = 1/2": [56, 70, 86, 86, 93, 95, 144, 150, 178, 190, 228, 248, 249, 273, 285, 291, 310, 336, 367, 382, 390, 409, 476, 486, 512, 528, 534, 537, 652, 699]}}, "density_of_states": {"bin_width_cm-1": 40, "percent_of_modes": [1, 6, 10, 7, 8, 6, 7, 10, 6, 7, 5, 5, 8, 6, 1, 2, 1, 3], "percent_imaginary": 0.7}, "mean_frequency_cm-1": null, "zero_point_energy_meV_per_atom": null, "vibrational_entropy_J_per_K_mol_atoms": null, "isochoric_heat_capacity_J_per_K_mol_atoms": null}, "ground_state": {"method": "r²SCAN+U", "program": "our DFT code", "energy_above_hull_meV_per_atom": 56, "magnetic_order": "antiferromagnetic"}, "notes_on_the_results": {"notes": ["There are imaginary modes at 2 of the 8 wavevectors that were calculated. The lowest calculated mode is 71i cm⁻¹ at q = (1/2, 0, 0). It has 58% of its kinetic energy on La and 42% on O, and moves the atoms mostly along b. O moves furthest. So the crystal would distort at 0 K, unless zero-point motion prevents it. Heat can make such a structure stable, which harmonic phonons can't show.", "The optical frequencies at Γ are without the shift of the longitudinal modes, which takes none above the highest.", "The sums over the modes don't count as values, since they need every mode to be real. With every imaginary mode, which is 0.7% of all, taken as a real one of the same size, the sums over the zone give a mean frequency of 314 cm⁻¹, a zero-point energy of 58.3 meV per atom, and at 298 K an entropy of 22.5 and a heat capacity of 20.1 J/(K·mol of atoms). The lowest gap in the spectrum runs from 679 to 688 cm⁻¹.", "The forces are those of its calculated antiferromagnetic order at 0 K.", "Its d or f orbitals are ordered, and how its modes split depends on which of their states the search found.", "The remaining notes are on the crystal's structure and ground state.", "The crystal's relaxation began in space group R-3 with 10 atoms in the primitive cell, and didn't keep that symmetry.", "In our tests on oxides of tetravalent or pentavalent Cr, so narrow a gap in r²SCAN with a U was typically a quarter of HSE06's. So it may be several times too narrow, though the only one that we could set against measurement was too wide."]}, "run_times": {"this_property": ["Our DFT code, r²SCAN+U single point, 151 runs (spin-polarised): from 28 s (20 atoms, 192 k-points) to 3.0 min (40 atoms, 96 k-points) on 16 vCPUs, summing to 3.7 h.", "Our DFT code, PBEsol+U single point, 4 runs (20 atoms, spin-polarised): from 11 s (24 k-points, light settings) to 21 s (36 k-points) on 4 vCPUs (AMD EPYC), summing to 65 s.", "Our DFT code, PBEsol+U single point, 2 runs (20 atoms, spin-polarised): 22 s (192 k-points) and 24 s (150 k-points) on 16 vCPUs (AMD EPYC).", "Our DFT code, PBEsol+U search for the lowest filling of the orbitals, 2 runs (20 atoms, 12 k-points, spin-polarised, light settings): 10 s to 2.9 min each on 4 vCPUs (AMD EPYC).", "Our DFT code, PBEsol+U relaxation (20 atoms, 72 k-points, spin-polarised, 7 steps): 33 s on 16 vCPUs (AMD EPYC).", "Our DFT code, PBEsol+U single point with band energies, 2 runs (20 atoms, 150 k-points, spin-polarised): 24 s (bands at 53 k-points) and 39 s (bands at 275 k-points) on 16 vCPUs (AMD EPYC).", "Our DFT code, PBEsol+U DFPT permittivity and Born charges with their ground state (20 atoms, 150 k-points, further k-points of its own for the field's response, spin-polarised): 4.8 min on 16 vCPUs (AMD EPYC).", "phonopy, phonon spectrum and thermal properties from given force constants (10 atoms): 6 s on 4 vCPUs (AMD EPYC).", "phonopy, phonon density of states from given force constants (10 atoms): 3 s on 4 vCPUs (AMD EPYC).", "phonopy, phonon dispersion from given force constants (10 atoms): 2 s on 4 vCPUs (AMD EPYC).", "Together these used 61 vCPU-hours."]}}